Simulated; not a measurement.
{"formula": "YF3", "space_group": "Pnma", "property": "Seebeck coefficient against doping and temperature", "of": {"carriers": "holes"}, "method": {"name": "Boltzmann equation at a constant relaxation time, on HSE06's bands with spin–orbit coupling, as our own script fitted them to its levels and r²SCAN's", "program": "The DFT code and BoltzTraP2 26.3.1", "known_error": "In our only tests with gaps over 1 eV in r²SCAN, on three oxides and TiCoSb, whose gaps reach 2.2 eV, it fell short of all 14 measured coefficients, typically by a third."}, "notes": ["BoltzTraP2 interpolated the bands from 104 k-points that symmetry leaves distinct, and misses further points near the edges by about 3 meV.", "Each mass is that of one parabolic band with as many holes and the same conductivity or Seebeck coefficient.", "The values without an axis are for grains of all orientations side by side.", "While one sign of carrier conducts, the coefficient depends on how the relaxation time changes with energy, and not on its length. The second set of values has scattering in proportion to the density of states, which in doped crystals missed measurements by more, nearly always falling short, and sometimes had the wrong sign.", "Doping only moves the Fermi level in the static crystal's bands, which is crude at 10²¹ per cm³. Phonon drag and polarons are left out, and whether the crystal can be so doped or so heated isn't calculated.", "The remaining notes are on the crystal's structure and ground state.", "The gap of a halide in r²SCAN is typically 25 to 35% too narrow, by our tests."], "caution": "Some of these results are doubtful; see the notes after them.", "structure": {"cell": {"a": 6.376, "b": 6.863, "c": 4.377}, "sites": [["Y", "4c", 0.1311, 0.25, 0.062], ["F", "4c", 0.4774, 0.25, 0.9118], ["F", "8d", 0.1653, 0.5632, 0.8796]], "relaxed_in": "r²SCAN", "starting_structure": "a measured one from the Crystallography Open Database"}, "values": {"net_doping_per_cm3": [1e+18, 1e+19, 1e+20, 1e+21], "seebeck_coefficient_microvolt_per_K": {"300 K": [823, 624, 426, 232], "600 K": [885, 687, 489, 291], "900 K": [922, 723, 525, 327]}, "seebeck_coefficient_with_scattering_by_density_of_states_microvolt_per_K": {"300 K": [733, 535, 339, 162], "600 K": [854, 655, 458, 265], "900 K": [912, 714, 516, 320]}, "seebeck_coefficient_by_axis_microvolt_per_K": {"a": {"300 K": [821, 623, 425, 231], "600 K": [893, 695, 497, 299], "900 K": [937, 739, 540, 343]}, "b": {"300 K": [849, 650, 452, 253], "600 K": [881, 683, 484, 284], "900 K": [902, 704, 506, 306]}, "c": {"300 K": [785, 586, 389, 195], "600 K": [890, 691, 493, 299], "900 K": [947, 749, 551, 354]}}, "conductivity_over_relaxation_time_1e18_per_ohm_m_s": {"300 K": [0.0033, 0.033, 0.33, 3.1], "600 K": [0.0021, 0.021, 0.21, 2.1], "900 K": [0.0017, 0.017, 0.17, 1.6]}, "conductivity_over_relaxation_time_by_axis_1e18_per_ohm_m_s": {"a": {"300 K": [0.0014, 0.014, 0.13, 1.2], "600 K": [0.00089, 0.0089, 0.088, 0.86], "900 K": [0.00073, 0.0073, 0.073, 0.72]}, "b": {"300 K": [0.0052, 0.052, 0.52, 5.1], "600 K": [0.0036, 0.036, 0.36, 3.5], "900 K": [0.0027, 0.027, 0.27, 2.6]}, "c": {"300 K": [0.0035, 0.035, 0.34, 3.0], "600 K": [0.0019, 0.019, 0.19, 1.8], "900 K": [0.0016, 0.016, 0.16, 1.6]}}, "fermi_level_below_the_valence_band_top_eV": {"300 K": [-0.19, -0.13, -0.07, 0.0], "600 K": [-0.44, -0.32, -0.2, -0.07], "900 K": [-0.7, -0.52, -0.34, -0.16]}, "conductivity_mass_in_electron_masses": {"300 K": [8.4, 8.4, 8.5, 9.1], "600 K": [13, 13, 13, 14], "900 K": [17, 17, 17, 17]}, "seebeck_mass_in_electron_masses": {"300 K": [13, 13, 13, 13], "600 K": [10, 10, 10, 10], "900 K": [9.2, 9.2, 9.2, 9.1]}, "highest_power_factor_over_relaxation_time_1e10_W_per_m_K2_s": {"300 K": 17, "600 K": 17, "900 K": 17}, "doping_at_that_power_factor_per_cm3": {"300 K": 1e+21, "600 K": 1e+21, "900 K": 1e+21}, "seebeck_coefficient_at_that_power_factor_microvolt_per_K": {"300 K": 232, "600 K": 291, "900 K": 327}, "gap_of_these_bands_eV": 10.25}, "ground_state": {"method": "r²SCAN", "program": "dft", "energy_above_hull_meV_per_atom": 0, "magnetic_order": "none"}, "notes_on_the_results": {"notes": ["The holes are so heavy that they may hop rather than move in bands, which the calculation assumes.", "The bands are r²SCAN's, corrected by a fit to HSE06's own levels at 40 k-points. Near the edges the fit misses a point that is left out of it by about 5 meV, on average.", "The bands have a gap of 10.25 eV, against a gap of 8.67 eV in r²SCAN with spin–orbit coupling.", "Within 0.3 eV of their top, the valence bands have maxima at Γ (one valley), at the zone-boundary point k = (0, 0, 0.5) (one valley, shared by 2 bands, 0.01 eV lower), at a point near k = (0.5, 0, 0.31) (2 valleys, 0.03 eV lower), at Γ (one valley, 0.10 eV lower) and further off at other points. Here k is in the reciprocal axes of the conventional cell. Valleys with a barrier of under 15 meV between them count as one.", "The highest power factor is sought among the dopings of 10¹⁷ to 10²¹ per cm³ that give the coefficient the carriers' own sign, and leave the Fermi level within 0.5 eV of the gap. At 300, 600 and 900 K it is still rising at one of those limits."]}, "run_times": {"this_property": ["r²SCAN+SOC single point with band energies, 4 runs (16 atoms, 48 k-points): from 22 s (bands at 12 k-points) to 1.9 min (bands at 85 k-points) on 16 vCPUs, summing to 4.1 min.", "Gaussian-process model of a hybrid's correction to the bands, 3 runs: 1 to 2 s each on 4 vCPUs, summing to 5 s.", "HSE06+SOC single point with band energies, 2 runs (16 atoms, 24 k-points, light settings): 4.1 min (bands at 12 k-points) and 11 min (bands at 18 k-points) on 16 vCPUs.", "BoltzTraP2, band interpolation and Boltzmann transport (16 atoms, 26 bands, 104 irreducible k-points): 6 s on 4 vCPUs (AMD EPYC).", "BoltzTraP2, band interpolation and search for valleys (16 atoms, 26 bands, 104 irreducible k-points): 2 s on 4 vCPUs (AMD EPYC).", "Together these used 5.2 vCPU-hours."]}}